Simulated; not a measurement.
{"formula": "Ca8Mg5Fe2Si16O48", "space_group": "C2", "property": "effective masses", "method": {"name": "r²SCAN+U without spin–orbit coupling or phonons, as the bare bands' conductivity masses, averaged over each edge's carriers at 300 K", "program": "The DFT code and BoltzTraP2 26.3.1"}, "notes": ["A carrier's mass is the harmonic mean over directions.", "The distance to the next band is the least at one k-point, among the states within 0.1 eV of the edge.", "The moments are held in their order, which a real crystal may have lost at 300 K. Another order, even of nearly the same energy, can halve or double a heavy mass.", "Values are capped at 50 mₑ. A heavier mass is only rough, and the interpolation's noise can make it far too light.", "The calculated cell is nearly 8 copies of a smaller one. That folds the bands, so the next band can be the same one, brought from another wavevector.", "These masses can depend strongly on the U, and with the same U two codes differed by a quarter in one of our tests. Real carriers in such a crystal may hop as small polarons, which are left out.", "The remaining notes are on the crystal's structure and ground state.", "In our tests on oxides, the gap in r²SCAN with a U missed measured ones by 0.5 eV on average, and was about as often too wide as too narrow.", "r²SCAN+U can choose the wrong magnetic order, or give one to a crystal that really has none."], "caution": "Some of these results are doubtful; see the notes after them.", "values": {"electron_mass_mₑ": "over 50", "electron_masses_by_direction_mₑ": {"along b": "over 50", "along a": "over 50", "normal to the ab plane": "over 50"}, "electron_density_of_states_mass_mₑ": 18, "effective_density_of_conduction_states_at_300_K_per_cm3": 2e+21, "distance_to_the_next_conduction_band_of_its_spin_eV": 0.0, "hole_mass_mₑ": "over 50", "hole_masses_by_direction_mₑ": {"along b": 22, "at 2° from the normal to the bc plane": "over 50", "at 2° from c": "over 50"}, "hole_density_of_states_mass_mₑ": 10, "effective_density_of_valence_states_at_300_K_per_cm3": 8.2e+20, "distance_to_the_next_valence_band_of_its_spin_eV": 0.01}, "structure": {"cell": {"a": 12.213, "b": 8.932, "c": 16.183, "beta": 94.1}, "sites": [["Ca", "2a", 0, 0, 0], ["Ca", "2b", 0, 0.5092, 0.5], ["Ca", "4c", 0.1121, 0.9122, 0.3872], ["Ca", "4c", 0.1278, 0.3995, 0.877], ["Ca", "4c", 0.2471, 1.0005, 0.7447], ["Mg", "2a", 0, 0.6092, 0], ["Mg", "4c", 0.1264, 0.7916, 0.8749], ["Mg", "4c", 0.2448, 0.1047, 0.249], ["Fe", "4c", 0.1175, 0.2891, 0.3797], ["Si", "4c", 0.0125, 0.6046, 0.2734], ["Si", "4c", 0.0178, 0.1101, 0.7732], ["Si", "4c", 0.1113, 0.2951, 0.1024], ["Si", "4c", 0.1182, 0.7889, 0.6042], ["Si", "4c", 0.1365, 0.7922, 0.1481], ["Si", "4c", 0.1444, 0.3007, 0.6499], ["Si", "4c", 0.2366, 0.1072, 0.9771], ["Si", "4c", 0.2385, 0.61, 0.4756], ["O", "4c", 0.0121, 0.1849, 0.137], ["O", "4c", 0.018, 0.6764, 0.6361], ["O", "4c", 0.0294, 0.7866, 0.0848], ["O", "4c", 0.0334, 0.3135, 0.5911], ["O", "4c", 0.0509, 0.4511, 0.0865], ["O", "4c", 0.0684, 0.9502, 0.5976], ["O", "4c", 0.0751, 0.9524, 0.7897], ["O", "4c", 0.0762, 0.4487, 0.2898], ["O", "4c", 0.0877, 0.1188, 0.2925], ["O", "4c", 0.0953, 0.6079, 0.7893], ["O", "4c", 0.1103, 0.7136, 0.2379], ["O", "4c", 0.1162, 0.2223, 0.74], ["O", "4c", 0.1371, 0.717, 0.5105], ["O", "4c", 0.1377, 0.2178, 0.0119], ["O", "4c", 0.1565, 0.6131, 0.9594], ["O", "4c", 0.1603, 0.1237, 0.4573], ["O", "4c", 0.1773, 0.9501, 0.9619], ["O", "4c", 0.1785, 0.4506, 0.46], ["O", "4c", 0.1943, 0.9505, 0.1626], ["O", "4c", 0.2118, 0.451, 0.6646], ["O", "4c", 0.2181, 0.2884, 0.166], ["O", "4c", 0.2289, 0.7769, 0.6649], ["O", "4c", 0.2375, 0.1841, 0.6143], ["O", "4c", 0.2364, 0.6842, 0.1129]], "relaxed_in": "r²SCAN+U (U = 2.5 eV on Fe)", "starting_structure": "a calculated one from the Materials Project"}, "ground_state": {"method": "r²SCAN+U", "program": "dft", "energy_above_hull_meV_per_atom": 23, "magnetic_order": "antiferromagnetic"}, "notes_on_the_results": {"notes": ["Electrons: 1300 mₑ along b, 35000 along a and over 100000 normal to the ab plane, with a harmonic mean of 3700. Their density-of-states mass, with all bands and valleys, is 18.2 mₑ. At the edge's own wavevector, the next band of its spin lies 0.01 eV higher. Among the states within 0.1 eV of the edge, that vertical distance falls to zero.", "Holes: 22.3 mₑ along b, 180 at 2° from the normal to the bc plane and 580 at 2° from c, with a harmonic mean of 58. Their density-of-states mass, with all bands and valleys, is 10.2 mₑ. At the edge's own wavevector, the next band of its spin lies 0.04 eV lower. Among the states within 0.1 eV of the edge, that vertical distance falls to about 0.01 eV.", "A check of the slopes at some points suggests that the interpolation makes the holes about 8% too heavy."], "on_the_method": {"known_error": "We have no test on magnets or on bands as narrow as its electrons' and holes', whose masses depend strongly on the functional and the U, and whose real carriers often hop as small polarons."}}, "run_times": {"this_property": ["r²SCAN+U single point with band energies, 10 runs (158 atoms, 24 k-points, spin-polarised): from 5.3 min (bands at 13 k-points) to 20 min (bands at 80 k-points) on 16 vCPUs (AMD EPYC), summing to 2.6 h.", "BoltzTraP2, band interpolation and Boltzmann transport (158 atoms, 40 bands, 13 irreducible k-points): 4 s on 4 vCPUs (Intel Xeon).", "Together these used 42 vCPU-hours."]}}